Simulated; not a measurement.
{"material": "amorphous SiO₂/largely crystalline HfO₂ with an oxide layer of 75% Mg and 25% Ge", "family": "dipole layers between amorphous silica and largely crystalline hafnia", "design": {"dopant": "Ge", "codopant": "Mg", "share": 75}, "added_cations_1e14_per_cm2": {"Ge": 1.81, "Mg": 5.44}, "method": "Learned potentials made this structure. NEP89 quenched the two films, and PET-MAD relaxed them, and then, with every mass set to 25 u, melted the middle of the stack at 5000 K, held it at 3200 K for 4.5 ps, cooled it to 1400 K in 9 ps and then to 100 K, and relaxed it. r²SCAN at 500 eV (PAW, Γ point, dipole correction) then relaxed it for up to 12 steps, towards 0.12 eV/Å. Atoms tagged 0 stayed where the potentials put them, and those tagged 2 moved as one body. The undoped stacks' and crystalline oxides' values were calculated beforehand in the DFT code, with the same PAW files. A threshold shift is the vacuum step of a blank, which is the same stack with a layer of HfO₂, less this stack's.", "check_against_measurements": "This method missed its check: for six elements, differences between mean shifts were 0.32 V off, where 0.25 was allowed and predicting no change gives 0.44. That supports a large change's direction, and not its size. The other quantities are unchecked. No measured shift was compared for Ge.", "limits": "There is no silicon channel, gate metal or fixed charge, and the layer was put at the interface by hand. The potentials have no explicit long-range electrostatics. PET-MAD's energies favour large dipoles more than r²SCAN's do, so it probably exaggerates differences between layers. The slab's free faces can set its gap. The melt's height is fixed by an assumed volume for each oxide, which the added thickness mostly repeats.", "note": "This is one small glass. Its step scatters from glass to glass by 0.6 to 1.2 V, depending on the layer, so only the mean of many is a prediction. A state's shares are as the DFT code divides it among the atoms, and another division would give other shares.", "zero_of_the_shifts": "The blank only adds HfO₂ to HfO₂, which should shift nothing, yet its vacuum step lies 0.26 ± 0.05 V from that of the stack with no layer, for an unknown cause. So the zero of these shifts is unsure by about that much, and those from the blank were mostly more negative than the measured ones.", "threshold_shift_of_all_cells_V": {"mean": -0.305, "standard_error": 0.086, "cells": 127, "mean_from_the_stack_with_no_layer": -0.042}, "r2SCAN": {"vacuum_step_hafnia_less_silica_eV": -2.876, "slab_gap_eV": 2.737, "highest_filled_state_shares": {"O": 0.95, "Si": 0.03, "Hf": 0.0, "Mg": 0.01, "Ge": 0.01}, "lowest_empty_state_shares": {"O": 0.41, "Si": 0.0, "Hf": 0.58, "Mg": 0.0, "Ge": 0.0}, "threshold_shift_V": 1.731, "largest_force_left_eV_per_angstrom": 0.113, "dopants": {"Ge": {"effective_coordination_number": 3.93, "oxygen_bond_angstrom": 1.755, "share_of_its_oxygens_on_Si": 0.5, "share_of_its_oxygens_on_Hf": 0.38}, "Mg": {"effective_coordination_number": 3.91, "oxygen_bond_angstrom": 2.007, "share_of_its_oxygens_on_Si": 0.79, "share_of_its_oxygens_on_Hf": 0.32}}, "Si_O_Si_bridges": 39, "oxygens_on_one_Si": 18, "O_O_bonds": 0}, "structure_from_the_learned_potentials": {"cell_angstrom": [10.5, 10.5, 28.0], "elements": "O O O O O O O O O Si O O Si Si O Si Si Si O O O O O O O Si O O O O O Si O O O O O O O O O O Si Si Si O Si O O O Si O O O Si Si O O Si Si Si O Si O Si Si O O Si O Si Si O Hf O O Hf Hf Hf O O Hf Hf O O O O Hf O O O O Hf Hf Hf Hf Hf O O O O Hf Hf O O O Hf O Hf O O O Hf Hf O O Hf O O Hf O Hf O O O Hf Hf O O O O O O Hf O O O O O O O O O O Mg O Mg Ge O Mg Mg O O O Mg O Ge O O O Mg O", "tags": "011011101101010001010010001001110010000111001101111111010001000001001111211122121221111211221111112221122222122211212222221212211111221222121111111111111111111111", "positions_angstrom": [[2.528, 2.356, 7.671], [2.288, 7.077, 10.799], [10.256, 0.997, 9.997], [9.384, 2.866, 5.398], [3.346, 3.821, 12.249], [0.1, 6.066, 11.842], [8.352, 8.415, 12.764], [5.701, 1.542, 8.056], [3.954, 2.103, 10.236], [1.474, 6.838, 12.187], [9.777, 0.232, 5.668], [2.326, 5.96, 13.314], [1.121, 2.605, 8.445], [9.36, 5.178, 11.3], [4.651, 5.591, 5.128], [5.046, 5.304, 8.282], [5.757, 1.38, 6.443], [10.159, 9.991, 9.549], [10.267, 6.33, 7.484], [9.526, 3.624, 11.741], [6.161, 8.542, 7.786], [0.676, 4.146, 8.288], [6.287, 2.662, 13.132], [8.3, 8.687, 6.116], [2.06, 7.514, 8.269], [2.782, 2.344, 6.052], [1.56, 2.832, 10.081], [6.246, 7.569, 5.343], [6.214, 5.723, 7.251], [9.138, 9.253, 10.583], [1.195, 9.361, 9.894], [3.471, 4.831, 13.589], [2.756, 3.814, 5.364], [6.211, 10.37, 5.969], [5.069, 0.484, 12.902], [10.495, 1.789, 7.603], [9.468, 9.701, 8.122], [2.093, 6.323, 5.959], [4.251, 1.66, 5.83], [3.904, 8.872, 9.226], [3.573, 3.951, 14.972], [6.286, 8.381, 10.471], [6.706, 8.83, 6.289], [8.045, 3.649, 5.984], [2.457, 8.256, 9.66], [6.361, 1.824, 10.638], [3.29, 5.213, 5.947], [7.622, 0.409, 12.304], [1.941, 1.546, 12.145], [4.923, 6.557, 9.254], [5.65, 7.102, 14.541], [5.485, 3.956, 9.127], [8.871, 2.328, 14.203], [1.182, 8.258, 12.907], [1.117, 7.121, 6.998], [8.852, 3.295, 15.471], [1.428, 1.684, 5.403], [7.371, 4.934, 5.156], [9.78, 4.975, 8.25], [2.772, 2.586, 11.228], [6.162, 5.963, 5.645], [6.855, 2.518, 6.008], [9.676, 9.382, 6.551], [8.59, 4.231, 7.424], [10.389, 1.69, 5.972], [5.383, 8.155, 9.196], [3.717, 4.89, 7.477], [0.492, 8.458, 6.306], [6.263, 1.317, 12.2], [9.231, 5.358, 9.699], [5.364, 2.361, 9.454], [8.79, 9.822, 12.039], [3.489, 9.037, 22.872], [1.787, 6.948, 18.67], [0.045, 5.524, 19.146], [3.429, 5.44, 19.174], [1.74, 2.636, 22.442], [1.74, 7.885, 22.439], [0.162, 4.245, 17.444], [6.992, 6.596, 22.808], [3.519, 7.955, 18.724], [3.489, 5.221, 21.341], [5.24, 7.884, 22.44], [1.749, 2.855, 17.124], [4.878, 5.755, 13.927], [9.09, 2.467, 16.884], [3.522, 2.9, 18.903], [10.493, 10.472, 21.341], [1.4, 8.184, 16.964], [7.286, 3.85, 15.571], [10.488, 3.787, 22.865], [5.238, 9.352, 21.052], [1.825, 1.715, 18.822], [5.065, 6.803, 18.762], [6.893, 9.102, 17.007], [1.326, 8.651, 14.98], [6.81, 4.153, 17.604], [5.194, 5.363, 17.266], [10.491, 6.597, 22.808], [3.491, 1.347, 22.814], [1.74, 4.101, 21.05], [5.055, 1.53, 18.636], [3.42, 4.164, 17.288], [8.742, 9.356, 21.048], [1.742, 1.374, 20.86], [8.743, 6.626, 20.854], [8.74, 2.634, 22.434], [10.491, 9.039, 22.866], [8.926, 1.652, 18.718], [6.987, 3.785, 22.861], [5.236, 1.372, 20.854], [6.991, 1.346, 22.805], [8.711, 6.688, 18.747], [10.211, 9.291, 17.588], [5.24, 6.624, 20.856], [8.745, 7.93, 17.142], [5.238, 2.635, 22.435], [8.739, 4.104, 21.047], [8.745, 1.376, 20.852], [10.489, 5.22, 21.34], [1.742, 6.623, 20.856], [6.99, 10.469, 21.339], [0.208, 0.289, 18.988], [3.49, 3.788, 22.867], [7.258, 6.723, 14.46], [6.989, 5.221, 21.339], [3.49, 10.47, 21.345], [10.447, 7.993, 19.092], [3.258, 9.405, 11.617], [3.124, 9.403, 14.446], [3.385, 0.392, 19.171], [1.805, 5.471, 17.186], [1.743, 9.349, 21.048], [8.741, 7.887, 22.436], [6.775, 7.941, 18.685], [3.49, 6.596, 22.811], [10.49, 1.346, 22.811], [5.237, 4.102, 21.045], [7.013, 2.473, 18.829], [6.99, 9.037, 22.865], [6.902, 5.427, 19.261], [10.062, 4.34, 15.504], [0.036, 2.848, 19.04], [8.409, 10.392, 17.922], [5.476, 3.114, 14.911], [5.704, 0.033, 17.582], [0.088, 2.058, 11.523], [4.184, 9.463, 13.025], [8.654, 5.046, 17.567], [7.916, 3.663, 12.861], [1.491, 10.076, 11.948], [5.43, 8.174, 13.301], [5.533, 7.829, 15.996], [7.958, 9.51, 15.192], [9.315, 0.484, 14.579], [10.077, 0.042, 12.751], [8.522, 7.957, 14.491], [0.233, 10.157, 15.706], [10.116, 7.506, 14.843], [7.926, 5.541, 11.985], [6.95, 7.282, 11.847], [5.151, 2.809, 16.942]]}, "structure_after_r2SCAN": {"cell_angstrom": [10.5, 10.5, 28.0], "elements": "O O O O O O O O O Si O O Si Si O Si Si Si O O O O O O O Si O O O O O Si O O O O O O O O O O Si Si Si O Si O O O Si O O O Si Si O O Si Si Si O Si O Si Si O O Si O Si Si O Hf O O Hf Hf Hf O O Hf Hf O O O O Hf O O O O Hf Hf Hf Hf Hf O O O O Hf Hf O O O Hf O Hf O O O Hf Hf O O Hf O O Hf O Hf O O O Hf Hf O O O O O O Hf O O O O O O O O O O Mg O Mg Ge O Mg Mg O O O Mg O Ge O O O Mg O", "tags": "011011101101010001010010001001110010000111001101111111010001000001001111211122121221111211221111112221122222122211212222221212211111221222121111111111111111111111", "positions_angstrom": [[2.528, 2.356, 7.671], [2.232, 6.976, 10.724], [10.119, 0.852, 10.161], [9.384, 2.866, 5.398], [3.244, 3.751, 12.083], [0.028, 5.974, 11.861], [8.254, 8.231, 12.686], [5.701, 1.542, 8.056], [3.929, 2.005, 10.207], [1.419, 6.744, 12.101], [9.777, 0.232, 5.668], [2.287, 5.889, 13.237], [1.121, 2.605, 8.445], [9.292, 5.137, 11.243], [4.651, 5.591, 5.128], [5.046, 5.304, 8.282], [5.757, 1.38, 6.443], [10.13, 9.897, 9.564], [10.267, 6.33, 7.484], [9.44, 3.569, 11.58], [6.161, 8.542, 7.786], [0.676, 4.146, 8.288], [6.151, 2.456, 12.94], [8.3, 8.687, 6.116], [2.06, 7.514, 8.269], [2.782, 2.344, 6.052], [1.487, 2.698, 10.059], [6.246, 7.569, 5.343], [6.214, 5.723, 7.251], [9.195, 8.995, 10.557], [1.197, 9.346, 9.855], [3.371, 4.695, 13.429], [2.756, 3.814, 5.364], [6.211, 10.37, 5.969], [5.06, 0.249, 12.76], [10.495, 1.789, 7.603], [9.468, 9.701, 8.122], [2.093, 6.323, 5.959], [4.251, 1.66, 5.83], [3.893, 8.86, 9.159], [3.383, 3.736, 14.753], [6.232, 8.462, 10.462], [6.706, 8.83, 6.289], [8.045, 3.649, 5.984], [2.465, 8.244, 9.665], [6.368, 1.727, 10.527], [3.29, 5.213, 5.947], [7.592, 0.216, 12.134], [1.902, 1.442, 12.126], [4.966, 6.55, 9.284], [5.55, 6.831, 14.386], [5.441, 3.945, 9.152], [8.754, 2.138, 13.793], [1.142, 8.168, 12.809], [1.117, 7.121, 6.998], [8.638, 3.003, 15.124], [1.428, 1.684, 5.403], [7.371, 4.934, 5.156], [9.78, 4.975, 8.25], [2.706, 2.461, 11.156], [6.162, 5.963, 5.645], [6.855, 2.518, 6.008], [9.676, 9.382, 6.551], [8.59, 4.231, 7.424], [10.389, 1.69, 5.972], [5.37, 8.173, 9.168], [3.717, 4.89, 7.477], [0.492, 8.458, 6.306], [6.235, 1.1, 12.035], [9.203, 5.42, 9.664], [5.328, 2.338, 9.423], [8.772, 9.624, 11.973], [3.248, 8.664, 22.489], [1.573, 6.618, 18.33], [-0.168, 5.156, 18.793], [3.215, 5.087, 18.797], [1.499, 2.264, 22.058], [1.5, 7.513, 22.056], [-0.019, 3.902, 17.097], [6.751, 6.223, 22.425], [3.306, 7.609, 18.456], [3.248, 4.849, 20.958], [4.999, 7.512, 22.057], [1.525, 2.516, 16.752], [4.827, 5.486, 13.763], [8.896, 1.963, 16.404], [3.244, 2.535, 18.562], [10.252, 10.099, 20.958], [1.281, 7.941, 16.74], [7.073, 3.513, 15.283], [10.247, 3.414, 22.482], [4.998, 8.979, 20.669], [1.573, 1.309, 18.412], [4.86, 6.483, 18.368], [6.672, 8.807, 16.775], [1.299, 8.59, 14.821], [6.548, 3.796, 17.268], [4.965, 5.019, 16.899], [10.25, 6.225, 22.425], [3.25, 0.974, 22.431], [1.5, 3.728, 20.667], [4.794, 1.201, 18.299], [3.188, 3.842, 16.961], [8.501, 8.983, 20.665], [1.501, 1.001, 20.477], [8.502, 6.254, 20.471], [8.499, 2.262, 22.051], [10.25, 8.666, 22.483], [8.689, 1.298, 18.341], [6.746, 3.412, 22.478], [4.996, 1.0, 20.471], [6.75, 0.973, 22.422], [8.472, 6.287, 18.389], [9.953, 8.899, 17.244], [4.999, 6.251, 20.473], [8.469, 7.512, 16.796], [4.997, 2.262, 22.052], [8.498, 3.731, 20.664], [8.505, 1.003, 20.469], [10.248, 4.848, 20.956], [1.502, 6.25, 20.473], [6.749, 10.096, 20.956], [-0.041, -0.093, 18.649], [3.249, 3.415, 22.484], [7.169, 6.529, 14.392], [6.748, 4.848, 20.956], [3.249, 10.097, 20.962], [10.189, 7.61, 18.738], [3.16, 9.253, 11.485], [3.123, 9.287, 14.308], [3.144, 0.027, 18.799], [1.58, 5.159, 16.833], [1.502, 8.977, 20.665], [8.5, 7.515, 22.053], [6.568, 7.624, 18.429], [3.249, 6.223, 22.428], [10.249, 0.973, 22.428], [4.997, 3.729, 20.662], [6.788, 2.118, 18.466], [6.75, 8.664, 22.482], [6.643, 5.091, 18.889], [9.819, 4.08, 15.21], [-0.195, 2.47, 18.656], [8.151, 9.981, 17.751], [5.234, 2.776, 14.623], [5.445, -0.285, 17.253], [-0.036, 1.965, 11.638], [4.146, 9.254, 12.862], [8.436, 4.568, 17.31], [7.712, 3.522, 12.518], [1.415, 10.012, 11.844], [5.333, 7.916, 13.155], [5.291, 7.499, 15.85], [7.87, 9.338, 15.094], [9.233, 0.364, 14.537], [10.024, -0.186, 12.777], [8.432, 7.767, 14.394], [0.203, 10.056, 15.627], [10.06, 7.465, 14.772], [7.817, 5.457, 11.872], [6.856, 7.188, 11.688], [4.907, 2.465, 16.62]]}, "run_times": ["melt and quench of 2 cells with the learned potential PET-MAD, 64 runs (162 atoms): 1,965 to 5,062 s each on 4 vCPUs (AMD EPYC, Intel Xeon).", "r²SCAN relaxation, 128 runs (162 atoms): 95 to 1,274 s each on 16 vCPUs (AMD EPYC, Intel Xeon).", "HSE06 single point, 3 runs (162 atoms): 422 to 584 s each on 16 vCPUs (AMD EPYC)."]}